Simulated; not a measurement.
{"formula": "Cu3Mo2O10", "space_group": "P2_1/c", "property": "Bader charges", "method": {"name": "r²SCAN, with Bader's analysis of the density", "program": "our DFT code", "known_error": "In our tests on over 100 crystals, our DFT code's and VASP's mean charges of an element differed by 0.01 e in the median, and by about 0.3 e at most, in perchlorates, where our DFT code's match a calculation with all the electrons."}, "notes": ["Sites are numbered by element in the order of the structure's list, and are given only where an element's atoms differ by 0.05 e or more.", "A Bader charge is not an oxidation state: in a salt it's usually smaller, and in an alloy it also counts how the atoms share the space.", "Our own script averages the atoms' charges, and gives any maximum of the density on a bond between two like atoms of a non-metal or metalloid to those atoms.", "The remaining notes are on the crystal's structure and ground state.", "r²SCAN can choose the wrong magnetic order, or give one to a crystal that really has none."], "caution": "The crystal's structure or ground state is in some doubt; see the notes after the results.", "structure": {"cell": {"a": 5.393, "b": 13.6, "c": 7.559, "beta": 131.73}, "sites": [["Cu", "2a", 0, 0, 0], ["Cu", "4e", 0.3392, 0.0702, 0.5388], ["Mo", "4e", 0.4766, 0.6535, 0.4266], ["O", "4e", 0.0961, 0.6141, 0.1485], ["O", "4e", 0.1831, 0.1229, 0.056], ["O", "4e", 0.2476, 0.5181, 0.8154], ["O", "4e", 0.4696, 0.0928, 0.8413], ["O", "4e", 0.4779, 0.7213, 0.9566]], "relaxed_in": "r²SCAN", "starting_structure": "a calculated one from the Alexandria database"}, "values": {"mean_charges_e": {"Cu": 1.36, "Mo": 2.73, "O": -0.95}, "charges_of_unlike_sites_e": {"O1": -1.01, "O2": -0.97, "O3": -0.83, "O4": -1.04, "O5": -0.92}, "mean_basin_volumes_Å3": {"Cu": 9.2, "Mo": 11.3, "O": 15.5}}, "ground_state": {"method": "r²SCAN", "program": "our DFT code", "energy_above_hull_meV_per_atom": 65, "magnetic_order": "ferromagnetic", "kind_of_order_is_decided_in_this_method": false}, "notes_on_the_results": {"notes": ["The remaining notes are on the crystal's structure and ground state.", "The magnetic order is undecided, since the lowest states are too close to rank with confidence.", "The gap depends on the order: in r²SCAN and on the same k-points, another state, with opposed spins and no net moment, has a gap that is 0.15 eV wider.", "In r²SCAN, a gap as narrow as this crystal's is often half the real one, or less."]}, "run_times": {"this_property": ["Our DFT code, r²SCAN single point with Bader charges (30 atoms, 120 k-points, spin-polarised): 67 s on 16 vCPUs (AMD EPYC)."]}}